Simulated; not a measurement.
{"formula": "YPO4", "space_group": "P6_222", "property": "band gap", "method": {"name": "HSE06, without phonons or spin–orbit coupling, but for the values that name the coupling", "program": "dft"}, "structure": {"cell": {"a": 6.873, "c": 6.25}, "sites": [["Y", "3c", 0.5, 0, 0], ["P", "3d", 0.5, 0, 0.5], ["O", "12k", 0.1404, 0.4436, 0.3183]], "relaxed_in": "r²SCAN", "starting_structure": "a calculated one from the Alexandria database"}, "values": {"band_gap_eV": 7.26, "gap_type": "direct", "valence_top_at": "Γ", "conduction_bottom_at": "Γ", "least_direct_gap_eV": 7.26, "band_gap_with_spin_orbit_eV": 7.26}, "measured": ["Measured on YPO4 (I41/amd): band gap 8.1 eV.", "Measured on YPO4 (I41/amd): optical gap 8.55 eV (powder, 7 K, exciton peak in VUV luminescence excitation spectrum)."], "ground_state": {"method": "r²SCAN", "program": "dft", "energy_above_hull_meV_per_atom": 50, "band_gap_eV": 6.19, "magnetic_order": "none"}, "notes_on_the_results": {"notes": ["Spin–orbit coupling doesn't change the gap in r²SCAN on this structure, and so is taken not to change HSE06's.", "The remaining notes are on the crystal's structure and ground state.", "The crystal lies 50 meV per atom above another structure of this formula, a measured one (COD 1530427) in space group I4_1/amd."], "on_the_method": {"known_error": "In our tests on 19 crystals other than halides to which it gave over 6 eV, HSE06 missed the measured gap, mostly an edge of absorption, by 0.65 eV on average, and was usually too narrow."}}, "run_times": {"this_property": ["HSE06 single point with band energies (18 atoms, 3×3×3 k-mesh, bands at 4 k-points): 20 s on 16 vCPUs (AMD EPYC).", "r²SCAN+SOC single point with band energies (18 atoms, 4×4×4 k-mesh, with a search for the band edges over many further k-points): 27 s on 16 vCPUs (AMD EPYC).", "Together these used 13 vCPU-minutes.", "Of these, the runs added for a study of the band edges with spin–orbit coupling (methods run: r²SCAN+SOC) used 7.2 vCPU-minutes.", "A calculation may also rest on runs that weren't added for it."]}}